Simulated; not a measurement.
{"formula": "AgCoIrF6", "space_group": "P-31c", "property": "effective masses", "method": {"name": "r²SCAN+U without spin–orbit coupling or phonons, as the bare bands' conductivity masses, averaged over each edge's carriers at 300 K", "program": "The DFT code and BoltzTraP2 26.3.1"}, "notes": ["A carrier's mass is the harmonic mean over directions.", "The distance to the next band is the least at one k-point, among the states within 0.1 eV of the edge.", "Spin–orbit coupling on its heavy atoms can change the masses markedly.", "Spin–orbit coupling splits a degenerate valence top, and can make the holes' density-of-states mass lighter.", "The moments are held in their order, which a real crystal may have lost at 300 K. Another order, even of nearly the same energy, can halve or double a heavy mass.", "These masses can depend strongly on the U, and with the same U two codes differed by a quarter in one of our tests. Real carriers in such a crystal may hop as small polarons, which are left out.", "The remaining notes are on the crystal's structure and ground state.", "In our tests on five chlorides and bromides, the gap in r²SCAN with a U was up to 1.5 eV too narrow. We have tested no fluoride, whose gap may be several eV too narrow.", "With spin–orbit coupling a gap in r²SCAN+U is usually too narrow, so it needn't be nearer the real one than the gap without.", "r²SCAN+U can choose the wrong magnetic order, or give one to a crystal that really has none."], "caution": "Some of these results are doubtful; see the notes after them.", "values": {"electron_mass_mₑ": 0.56, "electron_masses_by_direction_mₑ": {"in the ab plane": 0.56, "along c": 0.57}, "electron_density_of_states_mass_mₑ": 0.55, "effective_density_of_conduction_states_at_300_K_per_cm3": 1e+19, "conduction_bottom_at": "Γ", "distance_to_the_next_conduction_band_of_its_spin_eV": 0.34, "hole_mass_mₑ": 7.9, "hole_masses_by_direction_mₑ": {"in the ab plane": 8.7, "along c": 6.6}, "hole_density_of_states_mass_mₑ": 11, "effective_density_of_valence_states_at_300_K_per_cm3": 9.3e+20, "valence_top_at": "Γ", "distance_to_the_next_valence_band_of_its_spin_eV": 0.0}, "structure": {"cell": {"a": 5.429, "c": 10.118}, "sites": [["Ag", "2b", 0, 0, 0], ["Co", "2c", "1/3", "2/3", 0.25], ["Ir", "2d", "2/3", "1/3", 0.25], ["F", "12i", 0.005, 0.3572, 0.6478]], "relaxed_in": "r²SCAN+U (U = 2.3 eV on Co)", "starting_structure": "a calculated one from the Alexandria database"}, "ground_state": {"method": "r²SCAN+U", "program": "dft", "energy_above_hull_meV_per_atom": 53, "magnetic_order": "antiferromagnetic", "kind_of_order_is_decided_in_this_method": false}, "notes_on_the_results": {"notes": ["Two bands of one spin meet at the valence top, to within 5 meV.", "The remaining notes are on the crystal's structure and ground state.", "The magnetic order is undecided, since the lowest states are too close to rank with confidence.", "The gap depends on the order: in r²SCAN+U and on the same k-points, another state, with a net moment of 3.0 μB per formula unit, has a gap that is 0.07 eV narrower."], "on_the_method": {"known_error": "We have no test on magnets or on bands as narrow as its holes', whose masses depend strongly on the functional and the U, and whose real carriers often hop as small polarons."}}, "run_times": {"this_property": ["r²SCAN+U single point with band energies, 6 runs (18 atoms, 196 k-points, spin-polarised): from 18 s (bands at 1 k-point) to 1.7 min (bands at 320 k-points) on 16 vCPUs (AMD EPYC), summing to 4.9 min.", "BoltzTraP2, band interpolation and Boltzmann transport (18 atoms, 16 bands, 259 irreducible k-points): 8 s on 4 vCPUs (AMD EPYC).", "Together these used 78 vCPU-minutes."]}}